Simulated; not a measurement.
{"formula": "LaIrPdP2", "space_group": "P4/nmm", "property": "plasma frequency and Fermi velocity", "method": {"name": "r²SCAN", "program": "The DFT code and BoltzTraP2 26.3.1", "known_error": "In our tests on 28 metals, its plasma frequencies missed the measured ones by 13% in the median and were mostly too high, most of all in the magnets Fe and FeSn, at 1.7 and 2.6 times the measured."}, "notes": ["BoltzTraP2 interpolated the bands from 126 irreducible k-points. The sums over the Fermi surface are at 300 K, without spin–orbit coupling. The plasma frequency is Drude's, unscreened. All electrons are taken to have one mean free path λ, which isn't calculated. Correlations that make electrons heavier are left out."], "values": {"plasma_frequency_eV": 4.27, "rms_fermi_velocity_1e5_m_per_s": 5.99, "resistivity_times_mean_free_path_1e-16_ohm_m2": 16.6, "lowest_plasma_frequency_eV": 2.7, "highest_plasma_frequency_eV": 4.87, "resistivity_times_mean_free_path_along_best_axis_1e-16_ohm_m2": 12.6, "resistivity_times_mean_free_path_along_worst_axis_1e-16_ohm_m2": 45.5}, "structure": {"origin_choice": 2, "cell": {"a": 4.286, "c": 9.563}, "sites": [["La", "2c", 0.25, 0.25, 0.2544], ["Ir", "2c", 0.25, 0.25, 0.606], ["Pd", "2a", 0.75, 0.25, 0], ["P", "2b", 0.75, 0.25, 0.5], ["P", "2c", 0.25, 0.25, 0.8562]], "relaxed_in": "r²SCAN", "starting_structure": "a calculated one from the Open Quantum Materials Database"}, "ground_state": {"method": "r²SCAN", "program": "dft", "energy_above_hull_meV_per_atom": 0, "magnetic_order": "none"}, "notes_on_the_results": {"notes": ["The plasma frequency is 4.87 eV in the ab plane and 2.70 along c, with a root mean square of 4.27. On their own k-mesh, these sums have 0.34 states per eV and atom at the Fermi level.", "The resistivity times λ is 12.6 × 10⁻¹⁶ Ω m² in the ab plane and 45.5 along c, with a harmonic mean of 16.6."]}, "run_times": {"this_property": ["r²SCAN single point with band energies (10 atoms, 256 k-points, bands at 56 k-points): 17 s on 4 vCPUs (AMD EPYC).", "r²SCAN single point with band energies, 2 runs (10 atoms, 256 k-points): 10 s (bands at 126 k-points) and 15 s (bands at 320 k-points) on 16 vCPUs (AMD EPYC).", "BoltzTraP2, band interpolation and Boltzmann transport, 2 runs (10 atoms, 5 bands): 4 s (56 irreducible k-points) and 4 s (126 irreducible k-points) on 4 vCPUs (Intel Xeon).", "Together these used 8.3 vCPU-minutes."]}}